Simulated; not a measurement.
{"series": "Wet etching by water, with 1 further water molecule: Si–SiH₃, with H or OH on the centre", "what_changes": "the number of OH groups on the centre", "about": "These values are gathered from the members' own records, and the series may have further members that aren't given here. A pair of members is compared in the methods that have both. The methods disagree on it if two put it in opposite orders, each by more than any stated margin, and it's otherwise too close to tell if one is within that margin. Signs are counted likewise. A percentage is null where the mean size is within the margin. Agreement between methods doesn't show that they're right.", "quantities": [{"quantity": "the free-energy barrier at 25 °C, in kJ/mol, as the largest rise from the separate reactants, their complex or an intermediate", "methods_and_checks": ["Each cluster is a free molecule, whose name gives the bond that breaks after a dash, or as atoms 1 and 2 of its SMILES, and one step's rate isn't a film's etch rate. The functionals' values are def2-TZVPD single points by PySCF 2.15.1, in SMD water unless another continuum is named, on B3LYP-D4's structures, which a learned potential proposed, and with B3LYP-D4's vibrations. Any CCSD(T) is Psi4 1.11's DLPNO, with MP2's correction to the basis limit and ωB97M-V's solvation. The separate reactants are the cluster alone, and the etchant with its waters, each at 1 mol/L but for water, which is pure. Every method's barrier is along the path whose top is the lowest found by ωB97M-V, though it may start from a minimum beside that path, and every method's highest free energy is on that same path, which needn't be the lowest by the other methods. These calculations missed their check against measurements. ωB97M-V's barriers are 13 kJ/mol (17%) off on average for molecules in water, and order 49 of 53 clearly different pairs rightly, but its differences are about as far off as the measured ones are large. Against films' etch rates it's 27 kJ/mol (30%) off for Si, Ge and their compounds, and 44 (54%) too low for metals' oxides. It orders only 24 of 35 clear pairs of films rightly, and wrongly makes nitride faster than silica in dilute HF, and Ge slower than Si in H₂O₂."], "members": [{"member": "SiH₃–SiH₃", "note": "Direct.", "ωB97M-V": 154.2, "PBE0-D3(BJ)": 152.2, "r²SCAN-D4": 149.9, "LC-ωPBE-D3(BJ)": 169.0, "CCSD(T)": 167.2, "ωB97M-V in C-PCM": 157.3}, {"member": "Si(OH)₃–SiH₃", "note": "Associative.", "ωB97M-V": 112.5, "PBE0-D3(BJ)": 113.2, "r²SCAN-D4": 107.4, "LC-ωPBE-D3(BJ)": 129.5, "CCSD(T)": 128.6, "ωB97M-V in C-PCM": 123.6}], "agreement": {"margin": 4.0, "all methods": {"on_each_member's_sign": {"agree": 2, "disagree": 0}, "on_each_pair's_order": {"agree": 1, "disagree": 0}}, "PBE0-D3(BJ) against ωB97M-V": {"on_each_member's_sign": {"agree": 2, "disagree": 0}, "on_each_pair's_order": {"agree": 1, "disagree": 0}, "mean_difference": -0.65, "mean_absolute_difference_as_percent_of_the_mean_size": 1.0, "mean_absolute_difference_in_changes_between_members_as_percent_of_their_mean_size": 6.5}, "r²SCAN-D4 against ωB97M-V": {"on_each_member's_sign": {"agree": 2, "disagree": 0}, "on_each_pair's_order": {"agree": 1, "disagree": 0}, "mean_difference": -4.7, "mean_absolute_difference_as_percent_of_the_mean_size": 3.5, "mean_absolute_difference_in_changes_between_members_as_percent_of_their_mean_size": 1.9}, "LC-ωPBE-D3(BJ) against ωB97M-V": {"on_each_member's_sign": {"agree": 2, "disagree": 0}, "on_each_pair's_order": {"agree": 1, "disagree": 0}, "mean_difference": 15.9, "mean_absolute_difference_as_percent_of_the_mean_size": 11.9, "mean_absolute_difference_in_changes_between_members_as_percent_of_their_mean_size": 5.3}, "CCSD(T) against ωB97M-V": {"on_each_member's_sign": {"agree": 2, "disagree": 0}, "on_each_pair's_order": {"agree": 1, "disagree": 0}, "mean_difference": 14.5, "mean_absolute_difference_as_percent_of_the_mean_size": 10.9, "mean_absolute_difference_in_changes_between_members_as_percent_of_their_mean_size": 7.4}, "ωB97M-V in C-PCM against ωB97M-V": {"on_each_member's_sign": {"agree": 2, "disagree": 0}, "on_each_pair's_order": {"agree": 1, "disagree": 0}, "mean_difference": 7.1, "mean_absolute_difference_as_percent_of_the_mean_size": 5.3, "mean_absolute_difference_in_changes_between_members_as_percent_of_their_mean_size": 19.2}}}, {"quantity": "the path's highest free energy above the separate reactants at 25 °C, in kJ/mol", "methods_and_checks": ["Each cluster is a free molecule, whose name gives the bond that breaks after a dash, or as atoms 1 and 2 of its SMILES, and one step's rate isn't a film's etch rate. The functionals' values are def2-TZVPD single points by PySCF 2.15.1, in SMD water unless another continuum is named, on B3LYP-D4's structures, which a learned potential proposed, and with B3LYP-D4's vibrations. Any CCSD(T) is Psi4 1.11's DLPNO, with MP2's correction to the basis limit and ωB97M-V's solvation. The separate reactants are the cluster alone, and the etchant with its waters, each at 1 mol/L but for water, which is pure. Every method's barrier is along the path whose top is the lowest found by ωB97M-V, though it may start from a minimum beside that path, and every method's highest free energy is on that same path, which needn't be the lowest by the other methods. These calculations missed their check against measurements. ωB97M-V's barriers are 13 kJ/mol (17%) off on average for molecules in water, and order 49 of 53 clearly different pairs rightly, but its differences are about as far off as the measured ones are large. Against films' etch rates it's 27 kJ/mol (30%) off for Si, Ge and their compounds, and 44 (54%) too low for metals' oxides. It orders only 24 of 35 clear pairs of films rightly, and wrongly makes nitride faster than silica in dilute HF, and Ge slower than Si in H₂O₂."], "members": [{"member": "SiH₃–SiH₃", "ωB97M-V": 154.2, "PBE0-D3(BJ)": 152.2, "r²SCAN-D4": 149.9, "LC-ωPBE-D3(BJ)": 169.0, "CCSD(T)": 167.2, "ωB97M-V in C-PCM": 157.3}, {"member": "Si(OH)₃–SiH₃", "ωB97M-V": 112.5, "PBE0-D3(BJ)": 113.2, "r²SCAN-D4": 107.4, "LC-ωPBE-D3(BJ)": 129.5, "CCSD(T)": 128.6, "ωB97M-V in C-PCM": 123.6}], "agreement": {"margin": 4.0, "all methods": {"on_each_member's_sign": {"agree": 2, "disagree": 0}, "on_each_pair's_order": {"agree": 1, "disagree": 0}}, "PBE0-D3(BJ) against ωB97M-V": {"on_each_member's_sign": {"agree": 2, "disagree": 0}, "on_each_pair's_order": {"agree": 1, "disagree": 0}, "mean_difference": -0.65, "mean_absolute_difference_as_percent_of_the_mean_size": 1.0, "mean_absolute_difference_in_changes_between_members_as_percent_of_their_mean_size": 6.5}, "r²SCAN-D4 against ωB97M-V": {"on_each_member's_sign": {"agree": 2, "disagree": 0}, "on_each_pair's_order": {"agree": 1, "disagree": 0}, "mean_difference": -4.7, "mean_absolute_difference_as_percent_of_the_mean_size": 3.5, "mean_absolute_difference_in_changes_between_members_as_percent_of_their_mean_size": 1.9}, "LC-ωPBE-D3(BJ) against ωB97M-V": {"on_each_member's_sign": {"agree": 2, "disagree": 0}, "on_each_pair's_order": {"agree": 1, "disagree": 0}, "mean_difference": 15.9, "mean_absolute_difference_as_percent_of_the_mean_size": 11.9, "mean_absolute_difference_in_changes_between_members_as_percent_of_their_mean_size": 5.3}, "CCSD(T) against ωB97M-V": {"on_each_member's_sign": {"agree": 2, "disagree": 0}, "on_each_pair's_order": {"agree": 1, "disagree": 0}, "mean_difference": 14.5, "mean_absolute_difference_as_percent_of_the_mean_size": 10.9, "mean_absolute_difference_in_changes_between_members_as_percent_of_their_mean_size": 7.4}, "ωB97M-V in C-PCM against ωB97M-V": {"on_each_member's_sign": {"agree": 2, "disagree": 0}, "on_each_pair's_order": {"agree": 1, "disagree": 0}, "mean_difference": 7.1, "mean_absolute_difference_as_percent_of_the_mean_size": 5.3, "mean_absolute_difference_in_changes_between_members_as_percent_of_their_mean_size": 19.2}}}, {"quantity": "the free energy of the whole reaction with the neutral reagent, between separate molecules with no explicit water at 25 °C, in kJ/mol", "methods_and_checks": ["Each cluster is a free molecule, whose name gives the bond that breaks after a dash, or as atoms 1 and 2 of its SMILES, and one step's rate isn't a film's etch rate. The functionals' values are def2-TZVPD single points by PySCF 2.15.1, in SMD water unless another continuum is named, on B3LYP-D4's structures, which a learned potential proposed, and with B3LYP-D4's vibrations. Any CCSD(T) is Psi4 1.11's DLPNO, with MP2's correction to the basis limit and ωB97M-V's solvation. The separate reactants are the cluster alone, and the etchant with its waters, each at 1 mol/L but for water, which is pure.", "Against eight measured equilibria, ωB97M-V's net reactions are 28 kJ/mol (109%) too favourable for the four in which HF replaces a borate's OH, and 6 (47%) off on average for the rest."], "members": [{"member": "SiH₃–SiH₃", "ωB97M-V": -83.8, "PBE0-D3(BJ)": -62.8, "r²SCAN-D4": -75.6, "LC-ωPBE-D3(BJ)": -70.0, "CCSD(T)": -78.4, "ωB97M-V in C-PCM": -87.9}, {"member": "Si(OH)₃–SiH₃", "ωB97M-V": -129.6, "PBE0-D3(BJ)": -109.9, "r²SCAN-D4": -124.5, "LC-ωPBE-D3(BJ)": -115.9, "CCSD(T)": -125.7, "ωB97M-V in C-PCM": -133.7}], "agreement": {"margin": 4.0, "all methods": {"on_each_member's_sign": {"agree": 2, "disagree": 0}, "on_each_pair's_order": {"agree": 1, "disagree": 0}}, "PBE0-D3(BJ) against ωB97M-V": {"on_each_member's_sign": {"agree": 2, "disagree": 0}, "on_each_pair's_order": {"agree": 1, "disagree": 0}, "mean_difference": 20.3, "mean_absolute_difference_as_percent_of_the_mean_size": 19.1, "mean_absolute_difference_in_changes_between_members_as_percent_of_their_mean_size": 2.8}, "r²SCAN-D4 against ωB97M-V": {"on_each_member's_sign": {"agree": 2, "disagree": 0}, "on_each_pair's_order": {"agree": 1, "disagree": 0}, "mean_difference": 6.65, "mean_absolute_difference_as_percent_of_the_mean_size": 6.2, "mean_absolute_difference_in_changes_between_members_as_percent_of_their_mean_size": 6.8}, "LC-ωPBE-D3(BJ) against ωB97M-V": {"on_each_member's_sign": {"agree": 2, "disagree": 0}, "on_each_pair's_order": {"agree": 1, "disagree": 0}, "mean_difference": 13.7, "mean_absolute_difference_as_percent_of_the_mean_size": 12.9, "mean_absolute_difference_in_changes_between_members_as_percent_of_their_mean_size": 0.2}, "CCSD(T) against ωB97M-V": {"on_each_member's_sign": {"agree": 2, "disagree": 0}, "on_each_pair's_order": {"agree": 1, "disagree": 0}, "mean_difference": 4.65, "mean_absolute_difference_as_percent_of_the_mean_size": 4.4, "mean_absolute_difference_in_changes_between_members_as_percent_of_their_mean_size": 3.3}, "ωB97M-V in C-PCM against ωB97M-V": {"on_each_member's_sign": {"agree": 2, "disagree": 0}, "on_each_pair's_order": {"agree": 1, "disagree": 0}, "mean_difference": -4.1, "mean_absolute_difference_as_percent_of_the_mean_size": 3.8, "mean_absolute_difference_in_changes_between_members_as_percent_of_their_mean_size": 0.0}}}]}